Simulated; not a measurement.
{"subject": "A step of wet etching: the Si–C bond of Si(OH)₂F–CH₂SiH₃, attacked in water by F⁻ with NH₄⁺, with 3 further water molecules", "context": "The cluster is a free molecule that stands for one site of SiC or SiCO, with no lattice to hold it. The etchant is met in ammonium fluoride. Clusters and etchants are crossed systematically, so this needn't be a workable etch, and one step's rate isn't a film's etch rate.", "cluster_smiles": "O[Si:1](O)(F)[CH2:2][SiH3]", "etchant_smiles": "[F-:3].[NH4+]", "numbered_atoms": "1 is the centre, 2 leaves it, and 3 or an atom like it attacks. Protons on N, O, S and halogens are free to move, so the names are of the starting forms.", "total_charge": 0, "method": {"search": "A learned potential (OrbMol-v2), with a correction for the solvent that we fitted to DFT, searched at random for the complexes, intermediates and saddles, with protons passing directly or by way of the other molecules. It kept only paths on which the named etchant breaks the named bond, though a water may bind the centre too, and which leave the cluster's other bonds whole. So an attack by another of the molecules, on another bond or on a capping group may be faster. Most of that search ran on a quicker network that we taught to copy the potential, which then refined the lowest. All structures are closed shells, so no path by way of radicals, or of the solid's own electrons and holes, was searched.", "structures_and_vibrations": "B3LYP-D4 in PySCF, in a C-PCM continuum of water with SMD's radii (but at least 2 Å for metals), then converged the lowest candidates, followed each saddle downhill to both its ends by relaxations in short steps, and gave the vibrations, by differences of its forces. Its basis is def2-SVP on H to F, and def2-TZVP on heavier atoms without the main groups' f functions, with diffuse functions on N, chalcogens and halogens. Every structure, vibration and energy here is from DFT or beyond. ", "energies": "Final energies are single points by PySCF, in the def2-TZVPD basis with density fitting, in SMD's continuum of water at 25 °C, with SMD18's radii for Br and I and at least 2 Å for each metal. Elements past Kr have def2's scalar-relativistic core potentials, and there is no other relativity, no spin–orbit coupling and no counterpoise correction. The second continuum is C-PCM, with 1.2 times the van der Waals radii (1.32 Å for H, and at least 2.4 Å for metals) and no surface tensions. The values in a vacuum are on the same structures. There most ions with two or more negative charges don't bind their last electrons, which only the basis holds in. CCSD(T) is a composite estimate of its basis limit in a vacuum, with ωB97M-V's solvation energy added: Hartree–Fock in quadruple zeta, MP2's correlation extrapolated from triple and quadruple zeta (both by PySCF), and Psi4's DLPNO-CCSD(T) less its local MP2 in triple zeta, with its normal cut-offs, but for a tight one on pairs and looser ones on triples. The bases are jun-cc-pV(n+d)Z for H, B to F and Al to Cl, cc-pwCVnZ for the d block, and aug-cc-pwCVnZ less its highest diffuse shell for the heavier p block, with core potentials from Cu on. The d block's outer cores and the heavier p block's d shells are correlated, and other cores are frozen. On 14 small reactions of ours, the local approximation was 0.014 eV (0.6% of their mean size) from canonical CCSD(T) on average, and at most 0.04 eV (3%), and bound every complex a little too weakly.", "charges_and_bond_orders": "Charges, Wiberg's bond orders (both in intrinsic atomic orbitals) and frontier levels are ωB97M-V's in SMD. Atoms are numbered by their lines in that point's own structure, and angles are in degrees.", "free_energies": "A free energy adds to each method's energy the zero-point and thermal terms of a rigid rotor and harmonic oscillator, with Grimme's free-rotor entropy for soft modes, at 1 mol/L. Each state is the lowest arrangement that was found for it, with no symmetry number or entropy of conformers, so values are for one bond. Changes of conformer and of hydrogen bonds, the moves of protons away from an intermediate's centre or within the reactants' and products' complexes, and a metal's uptake of water are all taken to be fast.", "barriers_and_rates": "The barrier is the largest rise in free energy along the path, from the separate reactants, their complex, or any intermediate that is reached before that rise's top. B3LYP-D4, with estimated thermal terms, judges which minima off the path are so reached. But where such a minimum seemed deep enough to raise the barrier, and its way in lay within about 30 kJ/mol of that top, ωB97M-V at 25 °C settles it for all methods. Every method's barrier is along the path that is lowest by ωB97M-V, which needn't be its own lowest. Rates are Eyring's, with no tunnelling or recrossing. The continuum is that of pure water at 25 °C at every temperature, which is a rough stand-in for a hot or concentrated bath, and its own entropy is counted in the energy. Bringing molecules together costs a gas's entropy here, so a barrier from the separate reactants probably grows too fast with temperature, by roughly 15 kJ/mol in 100 K, and these rates give no reliable activation energy."}, "known_errors": "These calculations missed their check against measurements, in every method. On 31 measured rates of molecules in water, ωB97M-V's barriers are 13 kJ/mol (17%) off on average, which is over a hundredfold in rate. It orders 49 of 53 clearly different pairs of molecules' rates rightly, but its differences are about as far off as the measured ones are large. Against 19 etch rates of Si, Ge and their compounds, each taken as one site's barrier, it's 27 kJ/mol (30%) off, and orders only 16 of 21 clear pairs rightly, so it doesn't predict selectivities. Its 22 activation energies are 30 kJ/mol (51%) too low on average. No molecule tested an oxidation, fluoride's attack on Si, or any bond of Si or Ge but Si–O, and nothing tested HfO₂, ZrO₂, a low-k film or any III–V compound but AlN. In our own tests, three new searches in place of the one, with an earlier and less thorough way of following them up, moved 102 barriers by 4 kJ/mol (6%) on average, 13 of them by over 10, and by at most 26. Converging and vibrating the structures again in a triple-zeta basis on every atom moved 21 smaller cases' barriers by 1.2 kJ/mol (1.4%) on average, and by at most 4. The forces leave out the grid's response. Adding it, on a finer grid, moved 34 structures' free energies by 0.3 kJ/mol on average (0.4% of a typical barrier), and by at most 3.", "separate_reactants": {"about": "The zero of every level is the cluster alone at 1 mol/L, and the etchant together with its waters at 1 mol/L, each in the continuum. That leaves out the coming together of F⁻ and NH₄⁺ from a dilute bath, whose free energy is −6 kJ/mol by ωB97M-V at 1 mol/L, from three waters round each. The etchant's waters are arranged as in a further search, for forms with fewer hydrogen bonds, whose softer vibrations lower the free energy. ", "cluster": {"centre": "Si2", "centre's_charge": 1.91, "centre's_neighbours": [{"atoms": "Si2–C5", "group": "CH₂(Si), which leaves", "length_ang": 1.829, "bond_order": 0.81, "charge": -1.15}, {"atoms": "Si2–O1", "group": "OH", "length_ang": 1.635, "bond_order": 0.77, "charge": -0.91, "hydrogen_bonds_accepted": 0, "angle_from_the_leaving_atom": 110}, {"atoms": "Si2–O3", "group": "OH", "length_ang": 1.635, "bond_order": 0.77, "charge": -0.91, "hydrogen_bonds_accepted": 0, "angle_from_the_leaving_atom": 109}, {"atoms": "Si2–F4", "group": "F", "length_ang": 1.624, "bond_order": 0.62, "charge": -0.59, "hydrogen_bonds_accepted": 0, "angle_from_the_leaving_atom": 110}], "highest_filled_eV": -11.272, "lowest_empty_eV": 0.721}, "etchant_with_its_waters": {"molecules": "F⁻ + NH₄⁺ + 3 H₂O", "highest_filled_eV": -11.274, "imaginary_modes_counted_as_real_per_cm": ["50i", "33i", "23i", "15i"]}}, "mechanism": "associative: the centre takes a new group, and the bond breaks afterwards", "lowest_path_found": [{"point": "the reactants' complex", "molecules": "Si₂CH₇O₂F + F⁻ + NH₄⁺ + 3 H₂O", "free_energy_at_25_C_kJ_per_mol": {"ωB97M-V": 20.8, "PBE0-D3(BJ)": 10.7, "r²SCAN-D4": 10.5, "LC-ωPBE-D3(BJ)": 22.2, "ωB97M-V in C-PCM": 10.4}, "energy_without_thermal_terms_by_ωB97M-V_kJ_per_mol": -55.8, "centre": "Si2", "centre's_charge": 1.89, "centre's_neighbours": [{"atoms": "Si2–C5", "group": "CH₂(Si), which leaves", "length_ang": 1.841, "bond_order": 0.78, "charge": -1.14}, {"atoms": "Si2–O1", "group": "OH", "length_ang": 1.62, "bond_order": 0.82, "charge": -0.95, "hydrogen_bonds_accepted": 0, "angle_from_the_leaving_atom": 110}, {"atoms": "Si2–O3", "group": "OH", "length_ang": 1.638, "bond_order": 0.75, "charge": -0.91, "hydrogen_bonds_accepted": 1, "angle_from_the_leaving_atom": 114}, {"atoms": "Si2–F4", "group": "F", "length_ang": 1.627, "bond_order": 0.61, "charge": -0.59, "hydrogen_bonds_accepted": 0, "angle_from_the_leaving_atom": 108}], "imaginary_modes_counted_as_real_per_cm": ["3i"]}, {"point": "saddle 1", "what": "Between the two ends of its descents, Si2–F7 forms.", "unstable_mode_per_cm": "123i", "that_mode_mostly_changes": ["Si2–F7"], "free_energy_at_25_C_kJ_per_mol": {"ωB97M-V": 36.5, "PBE0-D3(BJ)": 41.9, "r²SCAN-D4": 35.4, "LC-ωPBE-D3(BJ)": 45.7, "ωB97M-V in C-PCM": 38.1}, "energy_without_thermal_terms_by_ωB97M-V_kJ_per_mol": -43.2, "centre": "Si2", "centre's_charge": 1.86, "centre's_neighbours": [{"atoms": "Si2–C5", "group": "CH₂(Si), which leaves", "length_ang": 1.859, "bond_order": 0.76, "charge": -1.13}, {"atoms": "Si2–O1", "group": "OH", "length_ang": 1.646, "bond_order": 0.76, "charge": -0.92, "hydrogen_bonds_accepted": 0, "angle_from_the_leaving_atom": 119}, {"atoms": "Si2–O3", "group": "OH", "length_ang": 1.658, "bond_order": 0.74, "charge": -0.91, "hydrogen_bonds_accepted": 0, "angle_from_the_leaving_atom": 119}, {"atoms": "Si2–F4", "group": "F", "length_ang": 1.665, "bond_order": 0.54, "charge": -0.64, "hydrogen_bonds_accepted": 0, "angle_from_the_leaving_atom": 99}, {"atoms": "Si2–F7", "group": "F", "length_ang": 2.208, "bond_order": 0.2, "charge": -0.63, "hydrogen_bonds_accepted": 3, "angle_from_the_leaving_atom": 85}]}, {"point": "intermediate 1", "what": "an adduct", "molecules": "Si₂CH₇O₂F₂⁻ + NH₄⁺ + 3 H₂O", "free_energy_at_25_C_kJ_per_mol": {"ωB97M-V": 25.8, "PBE0-D3(BJ)": 27.9, "r²SCAN-D4": 23.7, "LC-ωPBE-D3(BJ)": 35.4, "ωB97M-V in C-PCM": 14.8}, "energy_without_thermal_terms_by_ωB97M-V_kJ_per_mol": -64.0, "centre": "Si2", "centre's_charge": 1.86, "centre's_neighbours": [{"atoms": "Si2–C5", "group": "CH₂(Si), which leaves", "length_ang": 1.874, "bond_order": 0.74, "charge": -1.12}, {"atoms": "Si2–O1", "group": "OH", "length_ang": 1.693, "bond_order": 0.69, "charge": -0.88, "hydrogen_bonds_accepted": 1, "angle_from_the_leaving_atom": 121}, {"atoms": "Si2–O3", "group": "OH", "length_ang": 1.695, "bond_order": 0.67, "charge": -0.88, "hydrogen_bonds_accepted": 1, "angle_from_the_leaving_atom": 120}, {"atoms": "Si2–F4", "group": "F", "length_ang": 1.748, "bond_order": 0.47, "charge": -0.67, "hydrogen_bonds_accepted": 0, "angle_from_the_leaving_atom": 93}, {"atoms": "Si2–F7", "group": "F", "length_ang": 1.747, "bond_order": 0.45, "charge": -0.63, "hydrogen_bonds_accepted": 1, "angle_from_the_leaving_atom": 92}]}, {"point": "saddle 2", "what": "Between the two ends of its descents, Si2–C5 breaks and H12 moves from O1 to C5.", "unstable_mode_per_cm": "433i", "that_mode_mostly_changes": ["C5–H12"], "free_energy_at_25_C_kJ_per_mol": {"ωB97M-V": 160.5, "PBE0-D3(BJ)": 153.8, "r²SCAN-D4": 149.6, "LC-ωPBE-D3(BJ)": 178.7, "ωB97M-V in C-PCM": 149.5}, "energy_without_thermal_terms_by_ωB97M-V_kJ_per_mol": 84.3, "centre": "Si2", "centre's_charge": 2.01, "centre's_neighbours": [{"atoms": "Si2–C5", "group": "CH₂(Si), which leaves", "length_ang": 2.766, "bond_order": 0.15, "charge": -1.21}, {"atoms": "Si2–O1", "group": "OH", "length_ang": 1.631, "bond_order": 0.76, "charge": -0.92, "hydrogen_bonds_accepted": 1, "angle_from_the_leaving_atom": 71}, {"atoms": "Si2–O3", "group": "OH", "length_ang": 1.636, "bond_order": 0.75, "charge": -0.88, "hydrogen_bonds_accepted": 1, "angle_from_the_leaving_atom": 85}, {"atoms": "Si2–F4", "group": "F", "length_ang": 1.609, "bond_order": 0.63, "charge": -0.58, "hydrogen_bonds_accepted": 0, "angle_from_the_leaving_atom": 84}, {"atoms": "Si2–F7", "group": "F", "length_ang": 1.622, "bond_order": 0.6, "charge": -0.6, "hydrogen_bonds_accepted": 0, "angle_from_the_leaving_atom": 173}], "other_changing_bonds": [{"atoms": "O1–H12", "length_ang": 1.041, "bond_order": 0.63}, {"atoms": "C5–H12", "length_ang": 1.774, "bond_order": 0.17}]}, {"point": "the products' complex", "molecules": "SiH₃O₃F₂⁻ + SiCH₆ + NH₄⁺ + 2 H₂O", "free_energy_at_25_C_kJ_per_mol": {"ωB97M-V": -66.9, "PBE0-D3(BJ)": -57.7, "r²SCAN-D4": -70.4, "LC-ωPBE-D3(BJ)": -56.6, "ωB97M-V in C-PCM": -76.1}, "energy_without_thermal_terms_by_ωB97M-V_kJ_per_mol": -149.1, "centre": "Si2", "centre's_charge": 1.95, "centre's_neighbours": [{"atoms": "Si2–C5", "group": "CH₃(Si), which leaves", "length_ang": 4.199, "bond_order": 0, "charge": -0.88}, {"atoms": "Si2–O1", "group": "OH", "length_ang": 1.686, "bond_order": 0.67, "charge": -0.88, "hydrogen_bonds_accepted": 1}, {"atoms": "Si2–O3", "group": "OH", "length_ang": 1.686, "bond_order": 0.66, "charge": -0.89, "hydrogen_bonds_accepted": 1}, {"atoms": "Si2–F4", "group": "F", "length_ang": 1.707, "bond_order": 0.48, "charge": -0.65, "hydrogen_bonds_accepted": 0}, {"atoms": "Si2–F7", "group": "F", "length_ang": 1.72, "bond_order": 0.49, "charge": -0.66, "hydrogen_bonds_accepted": 0}, {"atoms": "Si2–O9", "group": "OH", "length_ang": 1.674, "bond_order": 0.7, "charge": -0.92, "hydrogen_bonds_accepted": 0}]}], "barrier": {"at_25_C_kJ_per_mol": {"ωB97M-V": 160.5, "PBE0-D3(BJ)": 153.8, "r²SCAN-D4": 149.6, "LC-ωPBE-D3(BJ)": 178.7, "ωB97M-V in C-PCM": 149.5}, "range_over_the_methods_kJ_per_mol": 29.2, "that_range_as_percent_of_ωB97M-V's_barrier": 18, "by_ωB97M-V_it_runs": "from the separate reactants to saddle 2", "its_parts_by_ωB97M-V_kJ_per_mol": {"energy_in_a_vacuum": -26.5, "the_continuum": 110.8, "zero_point_energy": 9.2, "thermal_enthalpy": -7.0, "minus_T_times_entropy": 74.0}, "the_same_rise_by_the_structures'_B3LYP-D4_kJ_per_mol": 179.8}, "rates": [{"celsius": 25, "barrier_by_ωB97M-V_kJ_per_mol": 160.5, "log10_of_the_rate_per_second_with_1_mol_per_L_of_etchant_with_its_parts_together": {"ωB97M-V": -15.3, "PBE0-D3(BJ)": -14.1, "r²SCAN-D4": -13.4, "LC-ωPBE-D3(BJ)": -18.5, "ωB97M-V in C-PCM": -13.4}}, {"celsius": 80, "barrier_by_ωB97M-V_kJ_per_mol": 173.3, "log10_of_the_rate_per_second_with_1_mol_per_L_of_etchant_with_its_parts_together": {"ωB97M-V": -12.8, "PBE0-D3(BJ)": -11.8, "r²SCAN-D4": -11.1, "LC-ωPBE-D3(BJ)": -15.5, "ωB97M-V in C-PCM": -11.1}}], "net_reaction": {"about": "That bond's reaction with the neutral reagent, between separate molecules in the continuum with no explicit water, each at 1 mol/L but for water, which is pure. Against eight measured equilibria, ωB97M-V's net reactions are 28 kJ/mol (109%) too favourable for the four in which HF replaces a borate's OH, and 6 (47%) off on average for the rest. Against the NBS tables (Wagman et al., J. Phys. Chem. Ref. Data 11, Suppl. 2, 1982), ωB97M-V in SMD hydrates a lone HF 14 kJ/mol (43%) too weakly, and a water 4 kJ/mol (16%) too strongly, which by itself makes the side with HF too high.", "smiles": "F + O[Si](O)(F)C[SiH3] >> C[SiH3] + O[Si](O)(F)F", "free_energy_at_25_C_kJ_per_mol": {"ωB97M-V": -119.5, "PBE0-D3(BJ)": -113.0, "r²SCAN-D4": -127.0, "LC-ωPBE-D3(BJ)": -111.5, "CCSD(T)": -122.2, "ωB97M-V in C-PCM": -123.0}, "energy_without_thermal_terms_by_ωB97M-V_kJ_per_mol": -114.7}, "starts_in_the_search": 7842, "series": ["Si–CH₂SiH₃, with OH or F on the centre, in which what changes is the number of F groups on the centre", "Si(OH)₂F–CH₂SiH₃ with each etchant"], "structures_ang": {"the separate cluster": ["O 1.239 -0.969 -1.337", "Si 0.697 -0.942 0.206", "O -0.572 -1.939 0.470", "F 1.916 -1.478 1.137", "C 0.239 0.766 0.675", "Si -1.131 1.597 -0.307", "H 1.563 -1.793 -1.733", "H -0.510 -2.887 0.274", "H -0.060 0.757 1.738", "H 1.142 1.397 0.601", "H -0.752 1.716 -1.737", "H -1.381 2.959 0.229", "H -2.391 0.817 -0.216"], "the reactants' complex": ["O -0.142 1.265 1.153", "Si -1.275 0.791 0.098", "O -0.738 -0.336 -0.962", "F -2.442 -0.016 0.895", "C -2.034 2.260 -0.712", "Si -0.874 3.384 -1.669", "F 1.399 -0.455 2.151", "N -0.072 -2.633 2.300", "O 1.684 -0.061 -1.946", "O 3.080 -0.863 0.221", "O -1.044 -2.995 -0.332", "H 0.481 0.583 1.572", "H 0.175 -0.216 -1.370", "H -2.816 1.904 -1.405", "H -2.538 2.872 0.057", "H -1.643 4.426 -2.397", "H 0.078 4.062 -0.753", "H -0.087 2.609 -2.664", "H 0.473 -3.430 2.644", "H 0.536 -1.762 2.272", "H -0.429 -2.842 1.337", "H -0.866 -2.481 2.930", "H -0.938 -2.062 -0.636", "H 1.865 0.874 -2.124", "H 3.888 -0.365 0.416", "H 2.471 -0.696 0.995", "H -0.454 -3.515 -0.899", "H 2.261 -0.302 -1.171"], "saddle 1": ["O -0.087 -1.924 -0.671", "Si -0.508 -0.700 -1.686", "O -2.116 -0.343 -1.877", "F -0.398 -1.611 -3.075", "C 0.765 0.590 -2.100", "Si 2.536 0.066 -1.804", "F -0.822 0.463 0.164", "N 1.052 0.402 2.064", "O -0.266 -2.105 2.136", "O -2.539 -0.602 1.902", "O -1.361 3.067 -0.129", "H -0.147 -1.846 0.304", "H -2.475 0.214 -1.171", "H 0.671 0.817 -3.177", "H 0.590 1.525 -1.549", "H 2.803 -0.156 -0.358", "H 2.855 -1.195 -2.524", "H 3.485 1.110 -2.278", "H 2.017 0.494 1.731", "H 0.374 0.564 1.277", "H 0.889 1.069 2.825", "H 0.881 -0.564 2.395", "H -0.831 3.360 -0.884", "H -1.165 -1.706 2.231", "H -2.724 0.036 2.607", "H -1.983 -0.113 1.248", "H -1.153 2.108 -0.042", "H -0.341 -3.022 2.440"], "intermediate 1": ["O 0.028 1.546 1.069", "Si 0.215 1.220 -0.582", "O -0.738 0.017 -1.303", "F -1.017 2.403 -0.954", "C 1.509 2.114 -1.601", "Si 1.586 1.551 -3.380", "F 1.338 -0.042 -0.139", "N -0.450 -0.554 2.872", "O 1.168 -2.317 1.265", "O -2.888 -1.678 1.937", "O -1.287 -2.417 -0.145", "H -0.608 2.258 1.235", "H -1.557 0.370 -1.681", "H 2.510 1.961 -1.167", "H 1.305 3.197 -1.609", "H 1.937 0.109 -3.480", "H 2.610 2.311 -4.148", "H 0.282 1.748 -4.069", "H -0.259 0.284 2.274", "H -1.414 -0.902 2.669", "H -0.351 -0.319 3.863", "H 0.225 -1.293 2.606", "H -0.458 -2.609 0.340", "H 1.381 -1.529 0.715", "H -2.393 -1.967 1.125", "H -3.540 -1.034 1.620", "H -1.093 -1.559 -0.595", "H 1.962 -2.872 1.264"], "saddle 2": ["O -1.888 0.037 -0.381", "Si -1.567 -1.297 0.499", "O -0.114 -1.562 1.203", "F -2.794 -1.845 1.384", "C -1.715 0.884 2.195", "Si -0.122 1.682 2.557", "F -1.511 -2.452 -0.639", "N 2.172 -1.155 -0.595", "O -0.313 0.759 -2.487", "O 0.958 -1.605 -3.114", "O 1.784 1.642 -0.908", "H -1.862 0.677 0.439", "H 0.158 -0.938 1.898", "H -2.539 1.615 2.098", "H -1.995 0.172 2.992", "H 0.332 2.580 1.445", "H 0.953 0.637 2.681", "H 0.059 2.524 3.791", "H 3.110 -1.521 -0.409", "H 2.174 -0.110 -0.602", "H 1.509 -1.476 0.130", "H 1.827 -1.476 -1.528", "H 1.385 2.049 -0.121", "H -0.961 0.530 -1.775", "H 0.425 -0.782 -2.999", "H 0.311 -2.327 -3.119", "H 1.023 1.461 -1.509", "H -0.799 1.298 -3.128"], "the products' complex": ["O 0.915 -2.060 -1.893", "Si 1.575 -1.040 -0.724", "O 1.167 -1.269 0.896", "F 0.201 -0.038 -0.874", "C 1.143 2.423 1.610", "Si 0.316 3.169 0.110", "F 2.938 -2.075 -0.551", "N -1.339 -0.421 1.729", "O 2.604 0.201 -1.176", "O -1.760 -2.358 -2.252", "O -3.135 -0.970 -0.352", "H 1.450 -2.845 -2.080", "H 1.749 -1.868 1.385", "H 2.159 2.832 1.734", "H 0.566 2.652 2.521", "H 0.242 4.651 0.238", "H -1.071 2.665 -0.060", "H 1.078 2.876 -1.135", "H -1.648 -0.906 2.577", "H -1.306 0.585 1.918", "H -2.017 -0.606 0.948", "H -0.382 -0.754 1.454", "H 2.142 1.030 -1.368", "H 1.218 1.330 1.512", "H -1.938 -3.309 -2.205", "H -0.782 -2.270 -2.119", "H -2.642 -1.467 -1.056", "H -3.442 -0.159 -0.786"]}, "run_times": ["search by a learned potential (OrbMol-v2) plus a model of solvation (28 atoms): 685 s on 32 vCPUs (AMD EPYC).", "convergence of saddles, with the descents to their ends, by B3LYP-D4 in C-PCM water, in PySCF, 3 runs (28 atoms): 503 to 839 s each on 8 vCPUs (AMD EPYC).", "relaxation of the lowest candidates by B3LYP-D4 in C-PCM water, in PySCF, 3 runs (28 atoms): 329 to 536 s each on 8 vCPUs (AMD EPYC, Intel Xeon).", "vibrations by B3LYP-D4 in C-PCM water, in PySCF, 5 runs (28 atoms): 824 to 1,083 s each on 16 vCPUs (AMD EPYC, Intel Xeon).", "search by a learned potential (OrbMol-v2) plus a model of solvation, 2 runs (13 to 15 atoms): 39 to 397 s each on 16 vCPUs (AMD EPYC).", "relaxation of the lowest candidates by B3LYP-D4 in C-PCM water, in PySCF, 5 runs (2 to 15 atoms): 12 to 165 s each on 4 vCPUs (AMD EPYC, Intel Xeon).", "vibrations by B3LYP-D4 in C-PCM water, in PySCF, 5 runs (2 to 15 atoms): 7 to 311 s each on 4 vCPUs (AMD EPYC, Intel Xeon).", "search by a learned potential (OrbMol-v2) plus a model of solvation, 3 runs (2 to 8 atoms): 11 to 118 s each on 4 vCPUs (AMD EPYC, Intel Xeon).", "def2-TZVPD single points in PySCF, in four functionals in SMD water, and in ωB97M-V also in C-PCM and a vacuum, 10 runs (2 to 28 atoms): 11 to 1,062 s each on 4 vCPUs (AMD EPYC, Intel Xeon)."]}